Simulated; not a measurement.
{"material": "Lu3Ni8Al", "space_group": "P6_3/mmc (194)", "method": "Plane-wave PAW DFT in our DFT code, on a perfect, fully ordered crystal, which may really be disordered, or stable only at another pressure or temperature. The main method, r²SCAN, relaxed it at 0 K within its space group, and searched its primitive cell for a lower electronic or magnetic state. Its Fermi surface is in r²SCAN, PBEsol, LAK (the meta-GGA of Lebeda, Aschebrock and Kümmel), HSE06 and r²SCAN with spin–orbit coupling, all from that structure and any moments, with no further search. Spin–orbit coupling is left out unless it's named. The interpolated bands were cut into sheets at a row of energies, for a thermal mean at 295 K, and Chambers's formula was summed over the electrons' semiclassical orbits on them, without magnetic breakdown. Except in any section on phonons, the scattering isn't calculated. Every state is assumed to have either the same mean free path λ or the same relaxation time, whose size then cancels from the weak-field Hall coefficient. In r²SCAN, PBEsol, LAK, HSE06 and r²SCAN with spin–orbit coupling the sheets are the program's coarser ones, since the run with the usual ones failed. The Hall tensors for assumed scattering in r²SCAN, PBEsol, LAK, HSE06 and r²SCAN with spin–orbit coupling, at 295 K, and any bands' parts of them, come instead from further runs, in which our own code summed the weak-field limit of Chambers's formula over the sheets' triangles, with no orbits. Those sheets were cut at the usual accuracy, though in PBEsol and HSE06 without the program's optional refinement.", "definitions": "The Hall tensor R is that of E = (R B) × J, and is negative for electrons. Its mean is a third of its trace. The Hall density is 1/|eR|, from that mean, and counts the carriers only for a single round pocket. ρλ is the resistivity times an equal path, and its mean is that of the mean conductivity. The Hall mobility is the size of the mean R over the mean resistivity, so in an anisotropic metal it mixes directions. It's left out where the anisotropy is extreme, or puts it above the mobility for every choice of axes. The ballistic conductance is per area of the named plane. x lies along a, y in the plane of a and b, and z at right angles to both.", "tests": "Our tests, as shares of a Hall tensor's largest component (or of 0.5e-10 m³/C, if that is more), for assumed scattering: in the main method, finer meshes and sheets moved about 4,000 metals' tensors at 0 K by a median 0.3%, about one in 100 by over 10%, and the worst by 56%. Our own sum over the triangles stands in for the orbits where the usual sheets failed, where ρλ differs over tenfold between directions, or where the tensors at 0 and 295 K lie very far apart. In PBEsol, VASP with BoltzTraP2 repeated 131 cells of up to 8 atoms within a median 2.5% for equal paths and 5% for equal times, though a tenth were over about 20% off, and the worst 73%. The finer settings moved the mean transverse magnetoresistance at 100 T nm by a median 0.3% of itself and up to 20%, where it's over 0.001%. HSE06's k-mesh is twice as coarse as the others', and neither it nor the phonons' meshes were tested.", "lab_check": "Our Hall coefficients missed their lab check, which was fixed beforehand for equal paths. In 15 nonmagnetic compounds at room temperature, two of them silicides and none an aluminide, the main method's differed from the measured ones by a median 59%, with one sign wrong, and 5 of 14 elements' signs were wrong too. For equal times the compounds' differed by 57%, with no sign wrong. With the phonons' own scattering they differed by 39%, with no sign wrong, in the 14 that gave a value. Most of the measurements are of films or were read off figures, and three doubtful ones were left out. Other studies of three of our worst misses, which we looked for only afterwards, differ from those used by up to tenfold and lie nearer to ours, so these figures may overstate our errors up to twofold.", "doubts": ["Some of these results are doubtful; see the notes after them."], "with_the_phonons'_scattering": "Its phonons weren't calculated, so its stability is unchecked too.", "Hall_coefficient_at_295_K_for_assumed_scattering_1e-10_m3_C": {"r²SCAN": {"equal_mean_free_paths": {"field along a": -1.32, "field along c": 12.1, "mean": 3.15}, "equal_relaxation_times": {"field along a": -3.86, "field along c": 11.0, "mean": 1.1}}, "PBEsol": {"equal_mean_free_paths": {"field along a": -1.21, "field along c": 14.2, "mean": 3.92}, "equal_relaxation_times": {"field along a": -3.6, "field along c": 12.6, "mean": 1.79}}, "LAK": {"equal_mean_free_paths": {"field along a": -1.45, "field along c": 12.1, "mean": 3.08}, "equal_relaxation_times": {"field along a": -4.35, "field along c": 14.5, "mean": 1.93}}, "HSE06": {"equal_mean_free_paths": {"field along a": 0.285, "field along c": 7.28, "mean": 2.62}, "equal_relaxation_times": {"field along a": -1.88, "field along c": 3.93, "mean": 0.058}}, "r²SCAN with spin–orbit coupling": {"equal_mean_free_paths": {"field along a": -0.986, "field along c": 12.7, "mean": 3.57}, "equal_relaxation_times": {"field along a": -3.85, "field along c": 12.1, "mean": 1.46}}}, "its_mean_for_equal_paths": {"sign": "All 5 methods with a value have it positive, though they share that assumption.", "range_across_methods_1e-10_m3_C": 1.3, "as_percent_of_their_mean_size": 40.0}, "from_that_mean": {"r²SCAN": {"sign": "as of holes", "Hall_density_1e22_per_cm3": 1.98, "Hall_density_per_atom": 0.275, "Hall_mobility_for_each_nm_of_path_cm2_V_s": 1.69}, "PBEsol": {"sign": "as of holes", "Hall_density_1e22_per_cm3": 1.59, "Hall_density_per_atom": 0.221, "Hall_mobility_for_each_nm_of_path_cm2_V_s": 1.98}, "LAK": {"sign": "as of holes", "Hall_density_1e22_per_cm3": 2.03, "Hall_density_per_atom": 0.282, "Hall_mobility_for_each_nm_of_path_cm2_V_s": 1.63}, "HSE06": {"sign": "as of holes", "Hall_density_1e22_per_cm3": 2.39, "Hall_density_per_atom": 0.332, "Hall_mobility_for_each_nm_of_path_cm2_V_s": 1.4}, "r²SCAN with spin–orbit coupling": {"sign": "as of holes", "Hall_density_1e22_per_cm3": 1.75, "Hall_density_per_atom": 0.243, "Hall_mobility_for_each_nm_of_path_cm2_V_s": 1.82}}, "by_band_in_r²SCAN_for_equal_paths": {"about": "The bands near the Fermi level, upwards in energy, but for those with next to no part. Two that a screw axis sticks together on a face of the zone count as one.", "bands": [{"percent_of_the_conductivity": 0.2, "part_of_the_mean_Hall_coefficient_1e-10_m3_C": 0.134}, {"percent_of_the_conductivity": 2.0, "part_of_the_mean_Hall_coefficient_1e-10_m3_C": 0.845}, {"percent_of_the_conductivity": 5.0, "part_of_the_mean_Hall_coefficient_1e-10_m3_C": 1.5}, {"percent_of_the_conductivity": 43.8, "part_of_the_mean_Hall_coefficient_1e-10_m3_C": 6.45}, {"percent_of_the_conductivity": 49.0, "part_of_the_mean_Hall_coefficient_1e-10_m3_C": -5.76}, {"percent_of_the_conductivity": 0.0, "part_of_the_mean_Hall_coefficient_1e-10_m3_C": -0.015}]}, "magnetoresistance": {"about": "The rise of the resistivity in a field, in % and to no finer than 0.001, for equal paths. It depends only on the field times the path. A mean is over fields and currents along x, y and z. These values have no lab check.", "transverse_mean": {"r²SCAN": {"100 T nm": 4.9, "1000 T nm": 88.0}, "PBEsol": {"100 T nm": 5.4, "1000 T nm": 95.0}, "LAK": {"100 T nm": 4.5, "1000 T nm": 83.0}, "HSE06": {"100 T nm": 4.8, "1000 T nm": 96.0}, "r²SCAN with spin–orbit coupling": {"100 T nm": 4.8, "1000 T nm": 88.0}}, "longitudinal_mean": {"r²SCAN": {"100 T nm": 2.5, "1000 T nm": 29.0}, "PBEsol": {"100 T nm": 2.7, "1000 T nm": 32.0}, "LAK": {"100 T nm": 2.1, "1000 T nm": 25.0}, "HSE06": {"100 T nm": 2.3, "1000 T nm": 35.0}, "r²SCAN with spin–orbit coupling": {"100 T nm": 2.1, "1000 T nm": 25.0}}, "in_r²SCAN_at_100_T_nm": {"field along x": {"current along x": 2.8, "current along y": 5.2, "current along z": 6.3}, "field along y": {"current along x": 5.2, "current along y": 2.9, "current along z": 6.4}, "field along z": {"current along x": 3.2, "current along y": 3.2, "current along z": 1.7}}}, "Fermi_surface": {"r²SCAN": {"rho_lambda_1e-16_ohm_m2": {"along a": 24.5, "along c": 12.7, "mean": 18.7}, "mean_speed_1e5_m_s": 2.18, "ballistic_conductance_1e15_S_m2": {"(0001)": 0.487, "(10-10)": 0.32, "(11-20)": 0.326, "(10-11)": 0.349}}, "PBEsol": {"rho_lambda_1e-16_ohm_m2": {"along a": 26.5, "along c": 13.1, "mean": 19.8}, "mean_speed_1e5_m_s": 2.03, "ballistic_conductance_1e15_S_m2": {"(0001)": 0.47, "(10-10)": 0.301, "(11-20)": 0.306, "(10-11)": 0.328}}, "LAK": {"rho_lambda_1e-16_ohm_m2": {"along a": 25.3, "along c": 12.5, "mean": 18.9}, "mean_speed_1e5_m_s": 2.21, "ballistic_conductance_1e15_S_m2": {"(0001)": 0.486, "(10-10)": 0.312, "(11-20)": 0.316, "(10-11)": 0.343}}, "HSE06": {"rho_lambda_1e-16_ohm_m2": {"along a": 24.7, "along c": 12.5, "mean": 18.6}, "mean_speed_1e5_m_s": 3.45, "ballistic_conductance_1e15_S_m2": {"(0001)": 0.502, "(10-10)": 0.322, "(11-20)": 0.326, "(10-11)": 0.35}}, "r²SCAN with spin–orbit coupling": {"rho_lambda_1e-16_ohm_m2": {"along a": 25.1, "along c": 13.6, "mean": 19.6}, "mean_speed_1e5_m_s": 2.09, "ballistic_conductance_1e15_S_m2": {"(0001)": 0.454, "(10-10)": 0.308, "(11-20)": 0.314, "(10-11)": 0.335}}}, "at_0_K": {"Hall_coefficient_1e-10_m3_C": {"r²SCAN": {"equal_mean_free_paths": {"field along a": -1.23, "field along c": 14.4, "mean": 3.99}, "equal_relaxation_times": {"field along a": -6.62, "field along c": 12.7, "mean": -0.181}}}, "largest_change_of_a_component_with_finer_meshes_and_sheets_in_r²SCAN": {"equal_mean_free_paths": {"1e-10_m3_C": 0.036, "percent_of_the_largest_component": 0.3}, "equal_relaxation_times": {"1e-10_m3_C": 0.019, "percent_of_the_largest_component": 0.1}}}, "copper_calculated_likewise": {"Hall_coefficient_at_295_K_1e-10_m3_C": {"with_the_phonons'_scattering": {"r²SCAN": -0.399, "PBEsol": -0.389, "RPBE": -0.477}, "equal_mean_free_paths": {"r²SCAN": -0.357, "PBEsol": -0.358, "LAK": -0.35, "HSE06": -0.375}, "equal_relaxation_times": {"r²SCAN": -0.452, "PBEsol": -0.453, "LAK": -0.444, "HSE06": -0.472}}, "transverse_magnetoresistance_at_100_T_nm_percent": {"r²SCAN": 0.027, "PBEsol": 0.027, "LAK": 0.027, "HSE06": 0.028}}, "structure_in_r²SCAN": {"conventional_cell": {"lengths_A": [4.9517, 4.9517, 15.7127], "angles_deg": [90.0, 90.0, 120.0]}, "primitive_vectors_A": [[4.9517, 0.0, 0.0], [-2.4758, 4.2883, 0.0], [0.0, 0.0, 15.7127]], "fractional_sites": [["Lu", 0.3333, 0.6667, 0.25], ["Lu", 0.6667, 0.3333, 0.75], ["Lu", 0.3333, 0.6667, 0.0413], ["Lu", 0.6667, 0.3333, 0.5413], ["Lu", 0.6667, 0.3333, 0.9587], ["Lu", 0.3333, 0.6667, 0.4587], ["Ni", 0.0, 0.0, 0.0], ["Ni", 0.0, 0.0, 0.5], ["Ni", 0.0, 0.0, 0.25], ["Ni", 0.0, 0.0, 0.75], ["Ni", 0.1656, 0.3312, 0.6258], ["Ni", 0.6688, 0.8344, 0.6258], ["Ni", 0.1656, 0.8344, 0.6258], ["Ni", 0.8344, 0.6688, 0.1258], ["Ni", 0.3312, 0.1656, 0.1258], ["Ni", 0.8344, 0.1656, 0.1258], ["Ni", 0.3312, 0.1656, 0.3742], ["Ni", 0.8344, 0.6688, 0.3742], ["Ni", 0.8344, 0.1656, 0.3742], ["Ni", 0.6688, 0.8344, 0.8742], ["Ni", 0.1656, 0.3312, 0.8742], ["Ni", 0.1656, 0.8344, 0.8742], ["Al", 0.3333, 0.6667, 0.75], ["Al", 0.6667, 0.3333, 0.25]]}, "notes_on_the_results": {"doubts": ["In HSE06 the program warned of a possible lower state, with a gap or unpaired spins, though true metals can get that warning too. None was searched for.", "In r²SCAN its bands' parts of the mean Hall coefficient for equal paths nearly cancel, so unequal scattering could change even its sign."]}, "run_times": ["r²SCAN relaxation of the crystal, with a search for lower electronic states, in our DFT code (24 atoms): 1,608 s on 32 vCPUs (AMD EPYC 9755).", "r²SCAN Fermi sheets at 295 K, with their orbits in a magnetic field, in our DFT code, in which at least one calculation stopped for want of memory: 383 s on 16 vCPUs (AMD EPYC).", "r²SCAN Fermi sheets at 295 K, with their orbits in a magnetic field, in our DFT code (24 atoms): 556 s on 16 vCPUs (Intel Xeon).", "r²SCAN Fermi sheets at 0 K, with their orbits in a magnetic field, in our DFT code, 2 runs (24 atoms): 121 to 153 s each on 16 vCPUs (AMD EPYC, Intel Xeon).", "PBEsol Fermi sheets at 295 K, with their orbits in a magnetic field, in our DFT code, in which at least one calculation stopped for want of memory: 680 s on 16 vCPUs (Intel Xeon).", "PBEsol Fermi sheets at 295 K, with their orbits in a magnetic field, in our DFT code (24 atoms): 285 s on 16 vCPUs (Intel Xeon).", "LAK Fermi sheets at 295 K, with their orbits in a magnetic field, in our DFT code, in which at least one calculation stopped for want of memory: 539 s on 16 vCPUs (Intel Xeon).", "LAK Fermi sheets at 295 K, with their orbits in a magnetic field, in our DFT code (24 atoms): 136 s on 16 vCPUs (AMD EPYC).", "HSE06 Fermi sheets at 295 K, with their orbits in a magnetic field, in our DFT code, in which at least one calculation stopped for want of memory: 610 s on 16 vCPUs (AMD EPYC).", "HSE06 Fermi sheets at 295 K, with their orbits in a magnetic field, in our DFT code (24 atoms): 216 s on 16 vCPUs (AMD EPYC).", "r²SCAN with spin–orbit coupling Fermi sheets at 295 K, with their orbits in a magnetic field, in our DFT code, in which at least one calculation stopped for want of memory, 2 runs: 389 to 814 s each on 16 vCPUs (AMD EPYC, Intel Xeon).", "r²SCAN with spin–orbit coupling Fermi sheets at 295 K, with their orbits in a magnetic field, in our DFT code (24 atoms): 400 s on 32 vCPUs (AMD EPYC 9755).", "r²SCAN Fermi sheets at 295 K, for the sum over their triangles, in our DFT code, in which at least one calculation stopped for want of memory: 708 s on 16 vCPUs (Intel Xeon).", "r²SCAN Fermi sheets at 295 K, for the sum over their triangles, in our DFT code (24 atoms): 562 s on 32 vCPUs (AMD EPYC).", "PBEsol Fermi sheets at 295 K, for the sum over their triangles, in our DFT code, in which at least one calculation stopped for want of memory: 714 s on 16 vCPUs (Intel Xeon).", "PBEsol Fermi sheets at 295 K, for the sum over their triangles, in our DFT code (24 atoms): 407 s on 32 vCPUs (Intel Xeon).", "LAK Fermi sheets at 295 K, for the sum over their triangles, in our DFT code, 2 runs (24 atoms): 120 to 899 s each on 16 vCPUs (AMD EPYC).", "HSE06 Fermi sheets at 295 K, for the sum over their triangles, in our DFT code (24 atoms): 759 s on 16 vCPUs (Intel Xeon).", "r²SCAN with spin–orbit coupling Fermi sheets at 295 K, for the sum over their triangles, in our DFT code, in which at least one calculation stopped for want of memory: 1,264 s on 16 vCPUs (Intel Xeon).", "r²SCAN with spin–orbit coupling Fermi sheets at 295 K, for the sum over their triangles, in our DFT code, in which at least one calculation stopped for want of memory: 456 s on 32 vCPUs (Intel Xeon).", "r²SCAN with spin–orbit coupling Fermi sheets at 295 K, for the sum over their triangles, in our DFT code (24 atoms): 3,641 s on 32 vCPUs (AMD EPYC)."]}